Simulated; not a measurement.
{"formula": "VMo2Se2S4", "space_group": "P3m1", "property": "infrared spectrum", "method": {"name": "r²SCAN+U+rVV10 (U = 2.7 eV on Mo and 1 eV on V), from the harmonic vibrations at Γ and the Born charges, with those charges from Berry phases, and with the electronic permittivity in HSE06", "program": "dft", "known_error": "In our tests of r²SCAN on 200 measured infrared and Raman lines of 41 crystals, half of the frequencies were within 1.6% and nine in ten within 7%, soft ones worst, but no intensity was compared with a measurement; none of those tests was on a magnet or was in r²SCAN+U+rVV10."}, "notes": ["By symmetry, the optical modes are 8A1 + 8E, seen in both Raman and infrared spectra.", "Only a few kinds of bond are examined in naming a mode's motion, so it may also stretch others.", "The lines are at their harmonic, transverse frequencies. Stability away from Γ wasn't calculated. Intensities are areas, averaged over directions and for a mole of the formula as it's written. A relative one has the largest as 100. Brackets give the direction of the field that is absorbed. Only the main shares of the kinetic energy are given.", "The remaining notes are on the crystal's structure and ground state.", "r²SCAN+rVV10 can choose the wrong magnetic order, or give one to a crystal that really has none."], "caution": "Some of these results are doubtful; see the notes after them.", "structure": {"cell": {"a": 3.217, "c": 19.426}, "sites": [["V", "1a", 0, 0, 0], ["Mo", "1a", 0, 0, 0.3549], ["Mo", "1b", "1/3", "2/3", 0.6732], ["Se", "1b", "1/3", "2/3", 0.083], ["Se", "1b", "1/3", "2/3", 0.917], ["S", "1a", 0, 0, 0.5938], ["S", "1a", 0, 0, 0.7526], ["S", "1b", "1/3", "2/3", 0.2755], ["S", "1b", "1/3", "2/3", 0.4343]], "relaxed_in": "r²SCAN+rVV10", "starting_structure": "a calculated one from the Alexandria database"}, "values": {"infrared_active_lines": 16, "strongest_line_cm-1": 369, "its_intensity_km_per_mol": 50.5, "total_intensity_km_per_mol": 121, "highest_polar_longitudinal_frequency_cm-1": 465, "lines": [{"frequency_cm-1": 2, "symmetry": "E (⊥ c)", "relative_intensity": 0, "raman_active": true, "kinetic_energy": "Se 37%, Mo 31%, S 21%"}, {"frequency_cm-1": 25, "symmetry": "E (⊥ c)", "relative_intensity": 0, "raman_active": true, "kinetic_energy": "Mo 53%, S 35%"}, {"frequency_cm-1": 39, "symmetry": "A1 (∥ c)", "relative_intensity": 0, "raman_active": true, "kinetic_energy": "Se 42%, Mo 27%, S 17%"}, {"frequency_cm-1": 46, "symmetry": "A1 (∥ c)", "relative_intensity": 0, "raman_active": true, "kinetic_energy": "Mo 58%, S 37%"}, {"frequency_cm-1": 134, "symmetry": "E (⊥ c)", "relative_intensity": 0, "raman_active": true, "kinetic_energy": "Se 100%"}, {"frequency_cm-1": 229, "symmetry": "A1 (∥ c)", "relative_intensity": 0, "raman_active": true, "kinetic_energy": "Se 100%", "motion": "stretches V–Se"}, {"frequency_cm-1": 276, "symmetry": "E (⊥ c)", "relative_intensity": 0, "raman_active": true, "kinetic_energy": "S 100%", "motion": "stretches Mo–S"}, {"frequency_cm-1": 278, "symmetry": "E (⊥ c)", "relative_intensity": 0, "raman_active": true, "kinetic_energy": "S 100%", "motion": "stretches Mo–S"}, {"frequency_cm-1": 279, "symmetry": "E (⊥ c)", "relative_intensity": 18, "raman_active": true, "kinetic_energy": "V 76%, Se 24%", "motion": "stretches V–Se"}, {"frequency_cm-1": 369, "symmetry": "E (⊥ c)", "relative_intensity": 99, "raman_active": true, "kinetic_energy": "S 60%, Mo 40%", "motion": "stretches Mo–S"}, {"frequency_cm-1": 369, "symmetry": "E (⊥ c)", "relative_intensity": 100, "raman_active": true, "kinetic_energy": "S 60%, Mo 40%", "motion": "stretches Mo–S"}, {"frequency_cm-1": 380, "symmetry": "A1 (∥ c)", "relative_intensity": 2, "raman_active": true, "kinetic_energy": "V 75%, Se 25%", "motion": "stretches V–Se"}, {"frequency_cm-1": 409, "symmetry": "A1 (∥ c)", "relative_intensity": 0, "raman_active": true, "kinetic_energy": "S 100%", "motion": "stretches Mo–S"}, {"frequency_cm-1": 412, "symmetry": "A1 (∥ c)", "relative_intensity": 0, "raman_active": true, "kinetic_energy": "S 100%", "motion": "stretches Mo–S"}, {"frequency_cm-1": 463, "symmetry": "A1 (∥ c)", "relative_intensity": 20, "raman_active": true, "kinetic_energy": "S 60%, Mo 40%", "motion": "stretches Mo–S"}, {"frequency_cm-1": 465, "symmetry": "A1 (∥ c)", "relative_intensity": 0, "raman_active": true, "kinetic_energy": "S 61%, Mo 39%", "motion": "stretches Mo–S"}]}, "ground_state": {"method": "r²SCAN+rVV10", "program": "dft", "energy_above_hull_meV_per_atom": 29, "magnetic_order": "ferromagnetic", "kind_of_order_is_decided_in_this_method": false}, "notes_on_the_results": {"notes": ["In r²SCAN+rVV10 the gap is under 0.3 eV, so the crystal was relaxed again in r²SCAN+U+rVV10, with a U of 2.7 eV on Mo and 1 eV on V. These results are for that crystal, and the structure that is given is the one from which it began. The new cell is 0.3% larger, and its gap on the k-mesh is 0.62 eV. In our tests HSE06's electronic permittivity was 5% below the measured one in MnO, and 7 to 25% below PBEsol+U's in four oxides.", "The second strongest line, at 369 cm⁻¹, is 99% as strong as the strongest, so a small error could make them change places.", "The Born charges, as means over directions and each element's atoms, are 0.34 for V, −0.81 for Mo, −0.17 for Se and 0.41 for S. A line's dipole needn't follow from the mean Born charges, since their principal values run from −1.01 to −0.41 for Mo.", "The lowest vibration at Γ, at 2 cm⁻¹, is too near zero to tell whether the crystal would distort.", "In this method a strain lowers the structure's energy, so it is mechanically unstable, and these values are for it undistorted.", "The remaining notes are on the crystal's structure and ground state.", "The magnetic order is undecided, since the lowest states are too close to rank with confidence.", "Calculated moments can open a gap as narrow as this crystal's in one that is really a metal, as r²SCAN's do in TaSe₂, though a real gap may also be wider."]}, "run_times": {"this_property": ["r²SCAN+U+rVV10 single point, 2 runs (9 atoms, spin-polarised): 15 s (98 k-points) and 31 s (288 k-points) on 4 vCPUs (AMD EPYC).", "r²SCAN+U+rVV10 relaxation, 2 runs (9 atoms, spin-polarised): 12 s (144 k-points, 6 steps) and 12 s (288 k-points, 2 steps) on 16 vCPUs (AMD EPYC).", "r²SCAN+U+rVV10 single point with band energies, 2 runs (9 atoms, 288 k-points, spin-polarised): 15 s (bands at 53 k-points) and 29 s (bands at 122 k-points) on 16 vCPUs (AMD EPYC).", "r²SCAN+U+rVV10 finite-difference Γ-point phonons with their ground state (9 atoms, 200 k-points, spin-polarised): 3.3 min on 16 vCPUs (AMD EPYC).", "r²SCAN+U+rVV10 single point with Berry-phase polarisation (9 atoms, 288 k-points, spin-polarised): 32 s on 4 vCPUs (AMD EPYC).", "r²SCAN+U+rVV10 single point with Berry-phase polarisation, 18 runs (9 atoms, 288 k-points, spin-polarised): 18 to 29 s each on 16 vCPUs (AMD EPYC), summing to 6.9 min.", "HSE06 single point (9 atoms, 98 k-points, spin-polarised): 52 s on 16 vCPUs (AMD EPYC).", "HSE06 DFPT permittivity and Born charges with their ground state (9 atoms, 98 k-points, 128-point k-mesh for the field's response in a reduced basis, 288-point k-mesh for the sum of the electric susceptibility, 16-point k-mesh for the exact exchange in that response, spin-polarised): 66 min on 32 vCPUs (Intel Xeon).", "Together these used 39 vCPU-hours."]}}